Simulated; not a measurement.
{"formula": "Zr8C3O2", "space_group": "C2/m", "property": "electric field gradients and quadrupole couplings", "method": {"name": "r²SCAN", "program": "dft", "known_error": "In our tests on 74 crystals, 83 quadrupole couplings of various elements lay typically 10% from the measured ones, and within 25% four times in five, though small ones can be far off."}, "notes": ["The gradients are for atoms at rest. Vzz is the tensor's principal value of largest size. A coupling is the size of eQVzz/h, for the isotope's tabulated quadrupole moment Q (Stone, IAEA, INDC(NDS)-0833, 2021). A site's number counts its element's sites in the structure's order."], "caution": "Some of these results are doubtful; see the notes after them.", "structure": {"cell": {"a": 10.726, "b": 6.588, "c": 5.671, "beta": 91.16}, "sites": [["Zr", "4i", 0.1186, 0, 0.6732], ["Zr", "4i", 0.3815, 0, 0.3308], ["Zr", "8j", 0.1249, 0.2435, 0.174], ["C", "2a", 0, 0, 0], ["C", "4h", 0, 0.2488, 0.5], ["O", "4i", 0.2604, 0, 0.999]], "relaxed_in": "r²SCAN", "starting_structure": "a calculated one from the Alexandria database"}, "values": {"sites": {"Zr1": {"Vzz_1e21_V_per_m2": 4.5, "asymmetry": 0.7, "isotope": "91Zr", "quadrupole_coupling_size_MHz": 19.2, "highest_NQR_line_MHz": 5.32}, "Zr2": {"Vzz_1e21_V_per_m2": 7.67, "asymmetry": 0.37, "isotope": "91Zr", "quadrupole_coupling_size_MHz": 32.6, "highest_NQR_line_MHz": 9.54}, "Zr3": {"Vzz_1e21_V_per_m2": 8.64, "asymmetry": 0.21, "isotope": "91Zr", "quadrupole_coupling_size_MHz": 36.8, "highest_NQR_line_MHz": 10.9}, "C1": {"Vzz_1e21_V_per_m2": 0.89, "asymmetry": 0.29}, "C2": {"Vzz_1e21_V_per_m2": -0.54, "asymmetry": 0.2}, "O": {"Vzz_1e21_V_per_m2": -1.81, "asymmetry": 0.86, "Vzz_axis": "at 35° to its shortest bond (to Zr)", "isotope": "17O", "quadrupole_coupling_size_MHz": 1.12, "highest_NQR_line_MHz": 0.303}}}, "ground_state": {"method": "r²SCAN", "program": "dft", "energy_above_hull_meV_per_atom": 76, "magnetic_order": "none"}, "notes_on_the_results": {"notes": ["By Löwdin's projections, O's p orbital along the axis of Vzz holds 1.67 electrons, and the two across it 1.64 each on average. These counts move charge from anions to cations, so they compare only between sites with like neighbours, and to about 0.03 electron. In our tests an imbalance of under 0.2 electron followed the gradient poorly.", "At Zr1, Zr2, Zr3, C1 and C2, a coarser mesh of k-points may change the gradient by up to a quarter, or by 0.04 × 10²¹ V/m² where it is small.", "Where the asymmetry is near 1, Vzz's sign and axis say little."]}, "run_times": {"this_property": ["r²SCAN single point with electric field gradients, 2 runs (13 atoms): 12 s (480 k-points) and 21 s (1,000 k-points) on 16 vCPUs (AMD EPYC).", "r²SCAN single point (13 atoms, 480 k-points): 15 s on 16 vCPUs (AMD EPYC).", "Together these used 13 vCPU-minutes."]}}